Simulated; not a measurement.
{"title": "On ZnF₂(110), one Zn atom takes 2 PEt₃", "sort": "ligand addition", "process": "A model of a step in thermal atomic layer etching. Materials and reagents are varied systematically, so this pair needn't be a known or workable etch.", "surface": "ZnF₂(110). The reacting atom is one of the top Zn atoms, chosen for its low coordination. It starts with 5 F as neighbours, of which no F is terminal.", "notation": "Each energy is that of its equation's right side less the left, so it's negative where energy is released. What isn't in square brackets is a gas. PEt₃ is triethylphosphine.", "series": [{"series": "On fluorides and fluorinated surfaces, a metal atom takes 2 PEt₃", "what_changes": "the surface", "here": "ZnF₂(110)"}, {"series": "On ZnF₂(110), one Zn atom takes 2 of a neutral base", "what_changes": "the ligand", "here": "PEt₃"}, {"series": "On ZnF₂(110), one Zn atom takes one PEt₃ after another", "what_changes": "their number", "here": 2}], "method": {"slab": "The slab was cut from the crystal, at r²SCAN+rVV10's lattice, as a stoichiometric and nonpolar one whose ending the learned potential PET-MAD chose. Both its sides were relaxed in r²SCAN+rVV10 before its lowest atoms were held. For this record DFT relaxed all but the 40 held atoms of the slab's 144 (Zn₄₈F₉₆), in a periodic cell of 13.24 by 14.13 Å at 62° (1.65 nm²) that is 30 Å high.", "dft": "Plane-wave PAW DFT in our DFT code, with a cutoff of 570 eV (around which the plane waves fade out), the Γ point alone, Gaussian smearing of 0.02 eV and a dipole correction. Each gas is one molecule in a box, at the same cutoff. Structures were converged on r²SCAN+rVV10's own forces, to 0.03 eV/Å unless a doubt says otherwise, by our optimiser, in which a learned potential only chooses the next point. Each energy is then a single point with a search for lower electronic states, magnetic ones included. The values in HSE06-D3(BJ), rev-vdW-DF2, RPBE and ωB97M-V are such single points on r²SCAN+rVV10's structures, and not those methods' own minima or saddles. RPBE has no dispersion term, so can put a state that dispersion binds, as it does a large adsorbed molecule, far too high.", "search": "Each changed surface was searched with the potential PET-MAD-S 1.6, learned from r²SCAN without spin, with D3(BJ) added, in 144 to 624 relaxations from random starts, short hot dynamics, ligands placed anew and hops of anions. Only forms in which every ligand is whole and bonded to the reacting atom, and no other metal atom has moved by over 1.6 Å, were counted. Those counts include a deeper search, from new starts and with more moves of anions, for the surface without its Zn atom and 2 F. The vacancy was also searched without the limit on moves. Molecules' shapes and spins were searched with the learned potential OrbMol-v2. DFT relaxed the lowest one or few of each, and its own lowest is given. A lower form may exist.", "crystal": "The bulk crystal is ZnF₂ in the space group P4_2/mnm, relaxed in r²SCAN+rVV10, with a 5×5×7 mesh of k-points."}, "known_errors": ["This sort of step hasn't been checked against measurements on surfaces.", "A search with twice the effort and another seed led DFT to a form of one of the changed surfaces over 0.1 eV lower in 11 of 46 repeated cases (by up to 1.33 eV). Those repeats were made without any deeper search. On halides, slabs with 1.5 to 2.1 times the atoms changed 12 cases' energies by 0.076 eV on average (2.1% of their mean size), and by at most 0.22. VASP, on the same structures and where it found the same total moments, changed 26 cases' energies by 0.035 eV on average (1.3% of their mean size), and by at most 0.18. A finer k-mesh changed 24 cases' energies by 0.007 eV on average (0.2% of their mean size), and by at most 0.08.", "With two or more ligands on the atom, one search alone can miss a far lower form. ", "Molecules and crystals passed our check of the changes between like cases, against measured or tabulated enthalpies, which include the vibrations that these energies lack. r²SCAN+rVV10's mean errors, with their shares of the enthalpies' mean size, were 0.17 eV (5%) for 19 sublimations of halides, 0.10 eV (9%) for 13 gaseous dimers and adducts, 0.31 eV (33%) for 9 gas reactions that each exchange two to four F for Cl (half of it from InF₃ alone) and 0.33 eV (35%) for 4 reactions that form gaseous acetylacetonates. In the first two groups its values mostly lie above the enthalpies. On r²SCAN+rVV10's structures the four shares were 4, 8, 50 and 52% in HSE06-D3(BJ); 11, 10, 39 and 46% in rev-vdW-DF2; 43, 42, 41 and 53% in RPBE; 4, 5, 35 and 24% in ωB97M-V.", "Energies are electronic ones, extrapolated to no smearing, with no zero-point, thermal or entropy terms and no spin–orbit coupling. They hold for this slab and coverage, and the slab's size wasn't varied for this case.", "These are differences between minima. No barrier was calculated, nor any decomposition of the ligands, and each gas is the one written molecule, though some would condense or form larger ones."], "values": [{"quantity": "energy for the atom to leave as its plain halide", "definition": "[the starting surface] → [the surface without its Zn atom and 2 F] + ZnF₂", "eV": {"r²SCAN+rVV10": 4.03, "HSE06-D3(BJ)": 3.59, "rev-vdW-DF2": 3.09, "RPBE": 1.83, "ωB97M-V": 3.85}, "agreement": "The 4 methods with dispersion agree on the sign, and span 0.94 eV, or 23% of r²SCAN+rVV10's value. RPBE, without dispersion, has the same sign as r²SCAN+rVV10."}, {"quantity": "energy of the whole removal from this site", "definition": "[the starting surface] + 2 PEt₃ → [the surface without its Zn atom and 2 F] + ZnF₂(PEt₃)₂", "eV": {"r²SCAN+rVV10": 1.63, "HSE06-D3(BJ)": 1.32, "rev-vdW-DF2": 1.08, "RPBE": 0.62, "ωB97M-V": 1.7}, "agreement": "The 4 methods with dispersion agree on the sign, and span 0.62 eV, or 38% of r²SCAN+rVV10's value. RPBE, without dispersion, has the same sign as r²SCAN+rVV10."}, {"quantity": "energy of the vacancy's healing", "definition": "[the surface without its Zn atom and 2 F] → [the surface without its Zn atom and 2 F, with its other metal atoms free to change sites]", "eV": {"HSE06-D3(BJ)": -0.65, "rev-vdW-DF2": -0.64, "RPBE": -0.57, "ωB97M-V": -0.68}}, {"quantity": "energy of the whole removal from the bulk crystal", "definition": "[one Zn atom's share of the bulk crystal] + 2 PEt₃ → ZnF₂(PEt₃)₂", "eV": {"r²SCAN+rVV10": 0.45, "HSE06-D3(BJ)": 0.31, "rev-vdW-DF2": 0.15, "RPBE": 0.07, "ωB97M-V": 0.57}, "agreement": "The 4 methods with dispersion agree on the sign, and span 0.42 eV, or 93% of r²SCAN+rVV10's value. RPBE, without dispersion, has the same sign as r²SCAN+rVV10."}], "notes": ["In 144 relaxations, from the site as it was prepared, the potential found no minimum for the Zn atom with 2 PEt₃ on it, or for a state on the way to it. Most often a ligand was no longer bonded to the reacting atom. So the values that need it aren't given.", "The energies of leaving and removal are to the vacancy at the atom's own site. Adding the energy of healing gives them once its neighbours have moved."], "states": {"about": "All of these are r²SCAN+rVV10's, unless a key names another method. An atom's number is its place in the cell, and a bonded neighbour is any atom within about 1.3 times the sum of the covalent radii. A slab's gap and edges are those of the whole thin slab at its k-points, surface states and underside included, so they aren't the material's own. Where a molecule has no bound empty level, its LUMO is a state of its box. The dipole is the whole cell's, and is positive where its positive end is on top. Numbers differ from state to state. Positions are those of the reacting atom, its ligands and their bonded neighbours, or of the atoms around a vacancy, with the vacuum along +z.", "each": [{"state": "the starting surface", "formula": "Zn₄₈F₉₆", "bonded_neighbours_Å": {"Zn43": "F87 1.96, F100 2.00, F120 2.00, F97 2.00, F123 2.00"}, "bonds_that_tie_it_to_the_surface_Å": {"Zn43": [1.96, 2.0, 2.0, 2.0, 2.0]}, "bader_charges_e": {"Zn43": 1.52}, "gap_eV": {"r²SCAN+rVV10": 3.79, "HSE06-D3(BJ)": 5.55}, "band_edges_from_the_vacuum_eV": {"r²SCAN+rVV10": {"highest_filled": -8.34, "lowest_empty": -4.55}, "HSE06-D3(BJ)": {"highest_filled": -9.63, "lowest_empty": -4.08}}, "dipole_e_Å": -0.05, "positions_Å": "Zn43 9.98 6.24 13.81; F87 9.83 6.24 11.85; F97 11.22 4.68 13.87; F100 11.22 7.80 13.88; F120 8.77 4.68 14.12; F123 8.77 7.80 14.12"}, {"state": "the surface with 1 PEt₃ on its Zn atom", "formula": "Zn₄₈PC₆H₁₅F₉₆", "other_starts_relaxed_by_dft_lie_higher_by_eV": [0.05, 0.16], "bonded_neighbours_Å": {"Zn43": "F97 2.09, F120 2.10, F123 2.10, F100 2.10, F87 2.11, P145 2.38"}, "bonds_that_tie_it_to_the_surface_Å": {"Zn43": [2.09, 2.1, 2.1, 2.1, 2.11]}, "ligands'_bonds_to_metal_atoms_Å": ["PEt₃: P145–Zn43 2.38"], "rise_from_its_starting_place_Å": 0.29, "bader_charges_e": {"Zn43": 1.33, "P145": 1.66, "sum over the ligands": 0.38}, "gap_eV": {"r²SCAN+rVV10": 3.3, "HSE06-D3(BJ)": 4.39}, "dipole_e_Å": 1.03}, {"state": "PEt₃", "formula": "PC₆H₁₅", "other_starts_relaxed_by_dft_lie_higher_by_eV": [0.1], "bader_charges_e": {"P1": 1.51}}, {"state": "the surface without its Zn atom and 2 F", "formula": "Zn₄₇F₉₄", "other_starts_relaxed_by_dft_lie_higher_by_eV": [0.1, 0.11], "bonded_neighbours_Å": {"F86": "Zn15 1.92, Zn17 1.93", "F96": "Zn42 1.90, Zn22 1.92", "F99": "Zn24 1.90, Zn43 1.91", "F119": "Zn42 1.91, Zn36 1.92", "Zn43": "F128 1.88, F99 1.91, F90 1.99, F124 2.08, F102 2.10", "Zn36": "F131 1.91, F119 1.92, F121 1.96, F118 2.06, F120 2.14", "Zn38": "F128 1.93, F132 1.93, F131 1.95, F123 2.15, F122 2.17, F121 2.22", "Zn22": "F127 1.92, F96 1.92, F97 1.97, F94 2.00, F95 2.18"}, "gap_eV": {"r²SCAN+rVV10": 3.79, "HSE06-D3(BJ)": 5.56}, "dipole_e_Å": 0.13, "positions_Å": "Zn22 13.20 4.50 13.74; Zn36 6.74 4.86 13.82; Zn38 6.72 7.88 14.09; Zn43 10.00 9.27 13.84; F86 9.79 6.23 11.87; F96 11.29 4.52 13.95; F99 11.41 7.98 13.91; F119 8.34 4.06 14.52"}, {"state": "ZnF₂(PEt₃)₂", "formula": "ZnP₂C₁₂H₃₀F₂", "other_starts_relaxed_by_dft_lie_higher_by_eV": [0.03], "bonded_neighbours_Å": {"Zn1": "F3 1.86, F2 1.86, P26 2.35, P4 2.35"}, "bader_charges_e": {"Zn1": 1.1, "F2": -0.79, "F3": -0.79, "P4": 1.66, "P26": 1.66}, "homo_lumo_gap_eV": {"r²SCAN+rVV10": 5.23, "HSE06-D3(BJ)": 5.71}, "positions_Å": "Zn1 8.69 10.71 10.65; F2 7.44 9.84 9.58; F3 8.48 12.51 11.09; P4 8.33 9.55 12.67; C5 9.72 9.00 13.75; C6 10.94 9.91 13.66; C7 7.35 8.03 12.37; C8 8.00 7.11 11.34; C9 7.24 10.55 13.74; C10 7.90 11.84 14.23; H11 9.35 8.93 14.77; H12 9.98 7.99 13.43; H13 10.70 10.94 13.95; H14 11.33 9.94 12.64; H15 11.74 9.55 14.32; H16 7.17 7.53 13.32; H17 6.39 8.38 11.99; H18 7.39 6.22 11.19; H19 8.99 6.77 11.66; H20 8.09 7.63 10.39; H21 6.90 9.93 14.57; H22 6.37 10.79 13.12; H23 7.17 12.45 14.78; H24 8.26 12.42 13.38; H25 8.73 11.63 14.91; P26 10.64 10.85 9.35; C27 12.01 9.63 9.51; C28 11.55 8.24 9.94; C29 10.17 10.82 7.58; C30 9.58 9.49 7.14; C31 11.44 12.48 9.56; C32 11.76 12.79 11.02; H33 12.55 9.59 8.56; H34 12.71 10.04 10.25; H35 10.83 7.82 9.24; H36 12.39 7.56 10.02; H37 11.05 8.29 10.91; H38 9.43 11.62 7.47; H39 11.04 11.10 6.98; H40 10.32 8.69 7.17; H41 8.73 9.22 7.77; H42 9.23 9.57 6.11; H43 12.33 12.53 8.92; H44 10.72 13.21 9.18; H45 12.44 12.06 11.45; H46 10.83 12.81 11.60; H47 12.23 13.77 11.10"}, {"state": "ZnF₂", "formula": "ZnF₂", "bonded_neighbours_Å": {"Zn1": "F3 1.71, F2 1.71"}, "bader_charges_e": {"Zn1": 1.36, "F3": -0.68}}, {"state": "the surface without its Zn atom and 2 F, with its other metal atoms free to change sites", "formula": "Zn₄₇F₉₄", "other_starts_relaxed_by_dft_lie_higher_by_eV": [0.11], "bonded_neighbours_Å": {"Zn38": "F122 1.93, F86 1.97, F96 2.01, F120 2.03, F131 2.03", "F86": "Zn38 1.97, Zn15 2.03, Zn17 2.03", "F96": "Zn42 1.98, Zn38 2.01, Zn22 2.12", "F120": "Zn24 2.03, Zn43 2.03, Zn38 2.03", "Zn43": "F122 1.93, F90 1.97, F101 2.01, F120 2.03, F123 2.03", "Zn42": "F82 1.96, F96 1.98, F115 2.00, F93 2.01, F131 2.02", "Zn24": "F128 1.94, F127 1.94, F120 2.03, F98 2.03, F99 2.14, F97 2.14", "Zn36": "F119 1.88, F130 1.91, F117 2.01, F118 2.07, F131 2.07"}, "gap_eV": {"r²SCAN+rVV10": 3.79, "HSE06-D3(BJ)": 5.55}, "dipole_e_Å": 0.3}]}, "run_times": ["r²SCAN+rVV10 relaxation in our DFT code, with the learned potential PET-MAD choosing the steps, 9 runs (141 to 166 atoms): 34 to 374 s each on 16 vCPUs (AMD EPYC, Intel Xeon).", "r²SCAN+rVV10 single point in our DFT code, with a search for lower electronic states, 9 runs (141 to 166 atoms): 64 to 274 s each on 16 vCPUs (AMD EPYC, Intel Xeon).", "search for low forms with the learned potential PET-MAD and D3(BJ), 5 runs (141 to 166 atoms): 1,484 to 4,785 s each on 16 vCPUs (AMD EPYC, Intel Xeon).", "search for low forms with the learned potential PET-MAD and D3(BJ), 2 runs (141 to 144 atoms): 1,988 to 2,667 s each on 32 vCPUs (AMD EPYC, Intel Xeon).", "rev-vdW-DF2 single point in our DFT code, with a search for lower electronic states, 4 runs (141 to 166 atoms): 45 to 151 s each on 16 vCPUs (AMD EPYC, Intel Xeon).", "RPBE single point in our DFT code, with a search for lower electronic states, 4 runs (141 to 166 atoms): 33 to 69 s each on 16 vCPUs (AMD EPYC).", "HSE06-D3(BJ) single point in our DFT code, with a search for lower electronic states, 2 runs (141 to 144 atoms): 16 to 18 s each on one H200.", "ωB97M-V single point in our DFT code, with a search for lower electronic states, 2 runs (141 to 144 atoms): 42 to 44 s each on one H200.", "HSE06-D3(BJ) single point in our DFT code, with a search for lower electronic states, 2 runs (141 to 166 atoms): 18 to 19 s each on one H100.", "ωB97M-V single point in our DFT code, with a search for lower electronic states, 2 runs (141 to 166 atoms): 42 to 53 s each on one H100.", "search for a molecule's low forms with the learned potential OrbMol-v2, 3 runs (3 to 47 atoms): 10 to 295 s each on 8 vCPUs (AMD EPYC, Intel Xeon).", "r²SCAN+rVV10 relaxation of a molecule in our DFT code, with the learned potential OrbMol-v2 choosing the steps, 5 runs (3 to 47 atoms): 16 to 190 s each on 16 vCPUs (AMD EPYC, Intel Xeon).", "r²SCAN+rVV10 single point of a molecule in our DFT code, with a search for lower electronic states, 3 runs (3 to 22 atoms): 30 to 63 s each on 8 vCPUs (AMD EPYC).", "rev-vdW-DF2 single point of a molecule in our DFT code, with a search for lower electronic states, 2 runs (3 to 22 atoms): 16 to 40 s each on 8 vCPUs (AMD EPYC).", "RPBE single point of a molecule in our DFT code, with a search for lower electronic states, 2 runs (3 to 22 atoms): 10 to 18 s each on 8 vCPUs (AMD EPYC).", "HSE06-D3(BJ) single point of a molecule in our DFT code, with a search for lower electronic states (22 atoms): 15 s on one H200.", "ωB97M-V single point of a molecule in our DFT code, with a search for lower electronic states (22 atoms): 21 s on one H200.", "r²SCAN+rVV10 single point of a molecule in our DFT code, with a search for lower electronic states, 2 runs (47 atoms): 73 s each on 16 vCPUs (AMD EPYC).", "rev-vdW-DF2 single point of a molecule in our DFT code, with a search for lower electronic states (47 atoms): 61 s on 16 vCPUs (AMD EPYC).", "RPBE single point of a molecule in our DFT code, with a search for lower electronic states (47 atoms): 44 s on 16 vCPUs (Intel Xeon 6975P-C).", "HSE06-D3(BJ) single point of a molecule in our DFT code, with a search for lower electronic states (47 atoms): 243 s on 16 vCPUs (Intel Xeon).", "a run of our DFT code that needed more memory (47 atoms): 216 s on 16 vCPUs (Intel Xeon).", "ωB97M-V single point of a molecule in our DFT code, with a search for lower electronic states (47 atoms): 35 s on one H100.", "HSE06-D3(BJ) single point of a molecule in our DFT code, with a search for lower electronic states (3 atoms): 22 s on 8 vCPUs (AMD EPYC).", "ωB97M-V single point of a molecule in our DFT code, with a search for lower electronic states (3 atoms): 60 s on 8 vCPUs (AMD EPYC).", "r²SCAN+rVV10 single point of the bulk crystal in our DFT code, with a search for lower electronic states (6 atoms): 3 s on 16 vCPUs (AMD EPYC).", "rev-vdW-DF2 single point of the bulk crystal in our DFT code, with a search for lower electronic states (6 atoms): 4 s on 16 vCPUs (AMD EPYC).", "RPBE single point of the bulk crystal in our DFT code, with a search for lower electronic states (6 atoms): 3 s on 16 vCPUs (AMD EPYC).", "HSE06-D3(BJ) single point of the bulk crystal in our DFT code, with a search for lower electronic states (6 atoms): 47 s on 16 vCPUs (AMD EPYC).", "ωB97M-V single point of the bulk crystal in our DFT code, with a search for lower electronic states (6 atoms): 15 s on one H200."]}